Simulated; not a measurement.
{"formula": "GdCuTeS", "space_group": "P2_1/c", "property": "Mössbauer parameters", "of": {"nucleus": "155Gd"}, "method": {"name": "r²SCAN", "program": "dft", "known_error": "In our tests its isomer shifts missed 17 measured ones by 0.02 mm/s on average, of a range of 0.7."}, "notes": ["The parameters are for atoms at rest. Velocities are for the γ ray of 86.5 keV. The coupling is eQVzz, for the ground level's tabulated quadrupole moment Q of +1270 mb (Stone, IAEA, INDC(NDS)-0833, 2021).", "The isomer shift is against a source in SmPd₃, from the density at the nucleus by a straight line that is fitted to the measured shifts of 17 sites. Thirteen of those sites are in closely related silicides, and none is in an oxide. In our tests on three metals, Vzz was 0.4 to 1.6 times the measured one.", "Spin–orbit coupling is left out, which can move the gradients at and beside Gd and Te. In our tests it moved some heavy elements' by next to nothing, and Bi's in Bi₂Se₃ by over half.", "The gradients are those of the magnetic state, whose order, uneven filling of the orbitals or slight distortion can give a site a gradient or an asymmetry that the structure's symmetry forbids.", "The remaining notes are on the crystal's structure and ground state.", "With spin–orbit coupling a gap in r²SCAN is usually too narrow, so it needn't be nearer the real one than the gap without.", "r²SCAN can choose the wrong magnetic order, or give one to a crystal that really has none."], "caution": "The crystal's structure or ground state is in some doubt; see the notes after the results.", "structure": {"cell": {"a": 6.341, "b": 7.507, "c": 7.417, "beta": 93.5}, "sites": [["Gd", "4e", 0.1392, 0.0243, 0.2733], ["Cu", "4e", 0.4243, 0.6536, 0.461], ["Te", "4e", 0.3785, 0.1105, 0.7218], ["S", "4e", 0.0817, 0.7298, 0.4998]], "relaxed_in": "r²SCAN", "starting_structure": "a guess, made by putting other elements into another crystal's structure, and relaxing or resizing it with learned potentials"}, "values": {"sites": {"Gd": {"isomer_shift_mm_per_s": 0.64, "quadrupole_coupling_mm_per_s": -4.41, "Vzz_1e21_V_per_m2": -10.0, "asymmetry": 0.66, "Vzz_axis": "at 58° to its shortest bond (to S)"}}}, "ground_state": {"method": "r²SCAN", "program": "dft", "energy_above_hull_meV_per_atom": 8, "magnetic_order": "antiferromagnetic"}, "notes_on_the_results": {"notes": ["No hyperfine field is given, since in our tests at Eu and Gd its contact part was 3 to 8 times the whole measured field.", "The remaining notes are on the crystal's structure and ground state.", "The ground state's band edges weren't searched for again with spin–orbit coupling, so its gap with that may be too wide.", "Without spin–orbit coupling, a narrow gap in r²SCAN of a compound of Sb, Te, Hg or Tl can be too wide as well as too narrow."]}, "run_times": {"this_property": ["r²SCAN single point with electric field gradients (32 atoms, 64 k-points, spin-polarised): 97 s on 16 vCPUs (Intel Xeon)."]}}